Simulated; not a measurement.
{"formula": "BeAlSiO4(OH)", "space_group": "P2_1/c", "property": "the elastic constants, and the bulk, shear and Young's moduli", "method": {"name": "small strains, starting from the crystal as relaxed in optB86b-vdW", "program": "VASP 6.6.1", "run_in": "optB86b-vdW", "as_run": ["VASP strained the relaxed crystal, in optB86b-vdW."], "in_general": "The cell is strained slightly along each independent direction, its atoms are relaxed, and the elastic constants are read from the stresses, in the ground state's own method and magnetic order. The moduli are Hill's means for a dense polycrystal at 0 K. They say how a perfect crystal gives at first, and nothing of when it yields or breaks. Our DFT code, VASP or ABINIT gives the forces and stresses, and our own scripts fit the constants to them. Outside our DFT code they also relax the atoms, and they correct VASP's stress for its cutoff."}, "notes": ["VASP strained the relaxed crystal, in optB86b-vdW."], "structure": {"cell": {"a": 4.655, "b": 14.379, "c": 4.805, "beta": 100.21}, "sites": [["Be", "4e", 0.0436, 0.199, 0.327], ["Al", "4e", 0.4577, 0.5555, 0.2481], ["H", "4e", 0.5147, 0.2053, 0.4815], ["Si", "4e", 0.0361, 0.6, 0.6771], ["O", "4e", 0.0288, 0.7003, 0.8444], ["O", "4e", 0.1506, 0.6227, 0.3777], ["O", "4e", 0.2622, 0.5314, 0.8818], ["O", "4e", 0.2913, 0.0537, 0.8985], ["O", "4e", 0.3807, 0.1691, 0.3428]], "relaxed_in": "optB86b-vdW", "starting_structure": "a measured one from the Crystallography Open Database"}, "values": {"bulk_modulus_in_GPa": 147, "shear_modulus_in_GPa": 93, "Young's_modulus_in_GPa": 231}, "notes_on_the_results": {"notes": ["Elastic constants in GPa (atoms relaxed under strains of about 1%, x along a and y in the plane of a and b): C₁₁ = 275, C₁₂ = 82.7, C₁₃ = 98.4, C₂₂ = 241, C₂₃ = 75.7, C₃₃ = 305, C₄₄ = 102, C₅₅ = 107, C₆₆ = 76.6, C₁₅ = 15.9, C₂₅ = 15.7, C₃₅ = −9.2, C₄₆ = 12.2.", "A polycrystal, by Hill's mean: bulk modulus 147 GPa, shear modulus 93.2 GPa, Young's modulus 231 GPa, Poisson's ratio 0.24."]}, "run_times": {"this_calculation": ["The learned potential PET-OMat, finite-difference Hessian to precondition DFT's relaxation, 9 runs (36 atoms): 11 to 22 s each on 4 vCPUs (AMD EPYC), summing to 2.8 min.", "VASP, optB86b-vdW relaxation in a fixed cell for the elastic constants, 9 runs (36 atoms, 72 k-points): from 4.2 min (2 steps) to 14 min (5 steps) on 32 vCPUs, summing to 79 min.", "Together these used 42 vCPU-hours."]}}